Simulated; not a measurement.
{"material": "amorphous SiO₂/largely crystalline HfO₂ with an oxide layer of 75% Nb and 25% Ga", "family": "dipole layers between amorphous silica and largely crystalline hafnia", "design": {"dopant": "Ga", "codopant": "Nb", "share": 75}, "added_cations_1e14_per_cm2": {"Ga": 1.81, "Nb": 5.44}, "method": "Learned potentials made this structure. NEP89 quenched the two films, and PET-MAD relaxed them, and then, with every mass set to 25 u, melted the middle of the stack at 5000 K, held it at 3200 K for 4.5 ps, cooled it to 1400 K in 9 ps and then to 100 K, and relaxed it. r²SCAN at 500 eV (PAW, Γ point, dipole correction) then relaxed it for up to 12 steps, towards 0.12 eV/Å. Atoms tagged 0 stayed where the potentials put them, and those tagged 2 moved as one body. The undoped stacks' and crystalline oxides' values were calculated beforehand in the DFT code, with the same PAW files. A threshold shift is the vacuum step of a blank, which is the same stack with a layer of HfO₂, less this stack's.", "check_against_measurements": "This method missed its check: for six elements, differences between mean shifts were 0.32 V off, where 0.25 was allowed and predicting no change gives 0.44. That supports a large change's direction, and not its size. The other quantities are unchecked. No measured shift was compared for Ga. No measured shift was compared for Nb.", "limits": "There is no silicon channel, gate metal or fixed charge, and the layer was put at the interface by hand. The potentials have no explicit long-range electrostatics. PET-MAD's energies favour large dipoles more than r²SCAN's do, so it probably exaggerates differences between layers. The slab's free faces can set its gap. The melt's height is fixed by an assumed volume for each oxide, which the added thickness mostly repeats.", "note": "This is one small glass. Its step scatters from glass to glass by 0.6 to 1.2 V, depending on the layer, so only the mean of many is a prediction. A state's shares are as the DFT code divides it among the atoms, and another division would give other shares.", "zero_of_the_shifts": "The blank only adds HfO₂ to HfO₂, which should shift nothing, yet its vacuum step lies 0.26 ± 0.05 V from that of the stack with no layer, for an unknown cause. So the zero of these shifts is unsure by about that much, and those from the blank were mostly more negative than the measured ones. This layer's mean shift is negative from the blank and positive from the stack with no layer, so the calculation doesn't show which way it moves a threshold.", "threshold_shift_of_all_cells_V": {"mean": -0.053, "standard_error": 0.064, "cells": 125, "mean_from_the_stack_with_no_layer": 0.201}, "r2SCAN": {"vacuum_step_hafnia_less_silica_eV": -0.723, "slab_gap_eV": 3.349, "highest_filled_state_shares": {"Si": 0.0, "O": 0.95, "Hf": 0.05, "Nb": 0.0, "Ga": 0.0}, "lowest_empty_state_shares": {"Si": 0.01, "O": 0.33, "Hf": 0.01, "Nb": 0.65, "Ga": 0.0}, "threshold_shift_V": -0.756, "largest_force_left_eV_per_angstrom": 0.089, "dopants": {"Ga": {"effective_coordination_number": 3.95, "oxygen_bond_angstrom": 1.854, "share_of_its_oxygens_on_Si": 0.0, "share_of_its_oxygens_on_Hf": 0.88}, "Nb": {"effective_coordination_number": 4.01, "oxygen_bond_angstrom": 1.864, "share_of_its_oxygens_on_Si": 0.45, "share_of_its_oxygens_on_Hf": 0.23}}, "Si_O_Si_bridges": 41, "oxygens_on_one_Si": 14, "O_O_bonds": 0}, "structure_from_the_learned_potentials": {"cell_angstrom": [10.5, 10.5, 30.0], "elements": "Si O Si O O O O O O Si O O Si O O O Si O O O Si O O O Si O O O O O Si O Si Si Si Si Si Si O O O O O Si Si O O O Si O O Si O Si Si O O Si O Si O O O O Si O O O O O Si O O Hf O O O O O O O O Hf Hf O Hf O O Hf O O O O O O O O O Hf Hf Hf Hf Hf Hf Hf O Hf O O O O O Hf Hf Hf Hf O O O Hf O O O Hf O O O Hf O O O O O Hf Hf O O O O Hf O Hf O O Nb O O O Nb O O O O O O O Nb O Ga O Nb O Nb O Ga Nb O O O O", "tags": "00101001100001000111111100000101000011100011011011010110011001000110111021122122111211212121211222121211122111121121221122221122221212211212122111111111111111111111111111", "positions_angstrom": [[4.132, 8.754, 6.117], [2.688, 8.373, 5.415], [7.398, 6.097, 13.986], [7.721, 10.191, 6.478], [7.217, 6.52, 12.433], [3.812, 10.216, 6.725], [1.936, 1.716, 6.235], [2.923, 1.702, 11.059], [5.867, 8.0, 10.625], [5.612, 3.394, 6.829], [0.353, 2.418, 8.325], [10.269, 0.332, 6.831], [8.254, 7.881, 8.652], [9.477, 3.029, 10.472], [8.756, 3.938, 8.087], [3.432, 5.638, 8.535], [9.342, 2.672, 8.919], [1.508, 10.292, 10.127], [4.177, 8.712, 12.4], [3.832, 4.055, 10.412], [4.443, 8.682, 10.823], [9.829, 5.201, 11.979], [1.873, 10.036, 12.704], [1.269, 6.212, 9.919], [0.407, 1.832, 6.787], [3.043, 1.366, 8.505], [9.001, 9.326, 8.635], [4.945, 4.82, 6.406], [0.233, 7.231, 5.736], [1.38, 3.691, 11.615], [9.237, 6.753, 6.175], [3.302, 7.782, 10.176], [8.638, 3.799, 6.46], [2.546, 6.866, 9.16], [3.883, 5.871, 6.98], [1.753, 7.31, 6.262], [10.251, 3.654, 11.757], [2.943, 3.249, 11.5], [4.232, 10.153, 10.16], [9.83, 2.774, 5.96], [2.514, 5.866, 6.085], [5.71, 3.415, 8.433], [8.861, 6.514, 14.637], [0.74, 9.969, 11.54], [7.04, 8.724, 6.259], [6.007, 2.823, 11.01], [6.524, 8.13, 17.065], [8.46, 1.379, 8.441], [5.416, 3.923, 9.979], [10.014, 0.469, 11.868], [4.424, 7.41, 7.005], [6.802, 6.697, 10.891], [5.634, 8.903, 5.455], [5.941, 6.777, 16.432], [9.163, 1.216, 13.034], [9.16, 6.843, 7.798], [8.917, 5.226, 5.747], [2.912, 0.6, 9.908], [8.138, 7.169, 10.089], [3.354, 1.25, 6.936], [6.888, 8.104, 7.781], [7.565, 1.137, 12.844], [7.098, 3.296, 6.164], [4.581, 2.198, 6.425], [8.854, 0.055, 7.591], [9.686, 2.79, 13.01], [3.797, 3.248, 12.887], [1.863, 7.658, 7.882], [6.531, 5.237, 16.912], [6.136, 5.371, 10.246], [3.38, 9.817, 13.255], [8.114, 7.74, 5.512], [9.11, 1.581, 24.531], [6.692, 8.594, 19.01], [7.961, 5.071, 20.933], [6.301, 1.578, 24.581], [9.11, 5.083, 24.528], [7.962, 8.639, 20.918], [1.371, 3.33, 22.769], [3.866, 8.579, 24.532], [10.195, 6.397, 17.539], [2.347, 6.721, 19.09], [1.576, 8.733, 19.191], [10.405, 10.328, 24.157], [5.221, 8.642, 20.428], [1.451, 1.554, 19.103], [3.861, 1.586, 24.527], [5.656, 3.398, 19.141], [7.738, 1.58, 23.058], [5.353, 1.546, 20.775], [3.902, 6.829, 22.572], [2.79, 10.371, 18.966], [9.116, 8.581, 24.531], [5.238, 5.137, 20.81], [10.432, 5.338, 20.543], [3.858, 5.083, 24.532], [6.3, 5.079, 24.582], [3.896, 3.336, 22.572], [4.155, 3.246, 20.478], [5.155, 6.83, 24.158], [4.054, 6.785, 20.405], [2.489, 5.081, 23.056], [9.503, 3.414, 20.414], [6.65, 5.13, 19.314], [9.158, 6.892, 20.523], [6.621, 3.33, 22.768], [10.408, 6.83, 24.153], [7.874, 6.885, 19.018], [5.367, 0.156, 18.667], [3.318, 2.49, 18.658], [8.044, 1.58, 20.914], [9.147, 3.329, 22.574], [6.83, 1.68, 19.282], [5.748, 1.924, 12.742], [7.738, 5.08, 23.057], [4.148, 10.394, 20.464], [9.15, 10.328, 22.574], [1.051, 5.08, 24.579], [0.078, 4.186, 15.735], [9.35, 10.322, 20.399], [1.05, 1.579, 24.585], [6.307, 8.581, 24.583], [6.624, 10.329, 22.765], [5.15, 3.33, 24.155], [0.755, 3.522, 19.085], [3.471, 4.023, 15.841], [6.626, 6.831, 22.771], [5.158, 10.328, 24.156], [1.374, 10.33, 22.769], [3.9, 10.327, 22.574], [10.479, 8.379, 20.397], [9.15, 6.831, 22.571], [10.484, 1.616, 20.561], [2.493, 8.581, 23.058], [2.487, 1.58, 23.058], [2.714, 1.602, 20.94], [2.77, 4.904, 20.84], [1.377, 6.832, 22.763], [6.142, 2.16, 17.127], [10.401, 3.329, 24.158], [4.306, 0.632, 13.244], [7.742, 8.58, 23.059], [1.057, 8.578, 24.58], [2.747, 8.616, 20.892], [10.278, 5.976, 15.836], [1.541, 2.294, 14.48], [0.282, 10.305, 18.927], [0.054, 8.506, 11.458], [10.47, 2.224, 15.535], [8.48, 2.771, 15.911], [6.262, 6.867, 14.832], [7.201, 4.525, 14.235], [5.609, 2.598, 14.612], [9.658, 0.773, 14.519], [3.63, 1.167, 16.018], [3.242, 9.159, 14.725], [0.529, 6.664, 11.58], [0.639, 1.652, 17.074], [4.427, 1.411, 17.598], [1.422, 6.686, 15.214], [3.412, 2.618, 14.846], [5.353, 6.694, 18.87], [2.796, 7.765, 15.854], [1.854, 6.64, 12.654], [1.451, 5.16, 19.539], [6.826, 3.453, 15.893], [7.907, 10.339, 18.96], [8.161, 3.355, 18.945], [1.93, 8.587, 17.164], [4.286, 6.826, 16.424]]}, "structure_after_r2SCAN": {"cell_angstrom": [10.5, 10.5, 30.0], "elements": "Si O Si O O O O O O Si O O Si O O O Si O O O Si O O O Si O O O O O Si O Si Si Si Si Si Si O O O O O Si Si O O O Si O O Si O Si Si O O Si O Si O O O O Si O O O O O Si O O Hf O O O O O O O O Hf Hf O Hf O O Hf O O O O O O O O O Hf Hf Hf Hf Hf Hf Hf O Hf O O O O O Hf Hf Hf Hf O O O Hf O O O Hf O O O Hf O O O O O Hf Hf O O O O Hf O Hf O O Nb O O O Nb O O O O O O O Nb O Ga O Nb O Nb O Ga Nb O O O O", "tags": "00101001100001000111111100000101000011100011011011010110011001000110111021122122111211212121211222121211122111121121221122221122221212211212122111111111111111111111111111", "positions_angstrom": [[4.132, 8.754, 6.117], [2.688, 8.373, 5.415], [7.348, 6.387, 14.062], [7.721, 10.191, 6.478], [7.104, 6.59, 12.473], [3.812, 10.216, 6.725], [1.936, 1.716, 6.235], [3.191, 1.737, 11.068], [5.834, 8.007, 10.634], [5.612, 3.394, 6.829], [0.353, 2.418, 8.325], [10.269, 0.332, 6.831], [8.254, 7.881, 8.652], [9.5, 3.026, 10.474], [8.756, 3.938, 8.087], [3.432, 5.638, 8.535], [9.342, 2.672, 8.919], [1.576, 10.396, 10.313], [4.105, 8.772, 12.405], [3.919, 4.123, 10.452], [4.42, 8.694, 10.835], [9.942, 5.244, 11.938], [2.042, 10.344, 12.91], [1.284, 6.232, 9.952], [0.407, 1.832, 6.787], [3.043, 1.366, 8.505], [9.001, 9.326, 8.635], [4.945, 4.82, 6.406], [0.233, 7.231, 5.736], [1.449, 3.606, 11.537], [9.237, 6.753, 6.175], [3.281, 7.779, 10.198], [8.638, 3.799, 6.46], [2.546, 6.866, 9.16], [3.883, 5.871, 6.98], [1.753, 7.31, 6.262], [10.327, 3.683, 11.716], [3.044, 3.274, 11.515], [4.262, 10.125, 10.091], [9.83, 2.774, 5.96], [2.514, 5.866, 6.085], [5.71, 3.415, 8.433], [8.831, 6.931, 14.511], [0.908, 10.057, 11.778], [7.04, 8.724, 6.259], [6.107, 2.891, 11.052], [6.32, 8.438, 17.23], [8.46, 1.379, 8.441], [5.49, 3.948, 9.991], [10.109, 0.456, 12.112], [4.424, 7.41, 7.005], [6.8, 6.736, 10.904], [5.634, 8.903, 5.455], [5.856, 7.071, 16.525], [9.293, 1.34, 13.207], [9.16, 6.843, 7.798], [8.917, 5.226, 5.747], [2.988, 0.637, 9.939], [8.136, 7.232, 10.117], [3.354, 1.25, 6.936], [6.888, 8.104, 7.781], [7.701, 1.265, 12.992], [7.098, 3.296, 6.164], [4.581, 2.198, 6.425], [8.854, 0.055, 7.591], [9.797, 2.9, 13.026], [3.832, 3.309, 12.94], [1.863, 7.658, 7.882], [6.431, 5.577, 17.079], [6.215, 5.401, 10.204], [3.555, 9.953, 13.352], [8.114, 7.74, 5.512], [8.841, 1.952, 24.745], [6.441, 8.916, 19.186], [7.689, 5.442, 21.141], [6.032, 1.949, 24.795], [8.842, 5.454, 24.743], [7.692, 8.998, 21.125], [1.102, 3.7, 22.984], [3.597, 8.95, 24.746], [9.996, 7.002, 17.446], [2.093, 7.071, 19.301], [1.339, 9.099, 19.345], [10.136, 10.698, 24.372], [4.964, 9.023, 20.61], [1.206, 1.918, 19.331], [3.592, 1.956, 24.741], [5.4, 3.755, 19.333], [7.469, 1.951, 23.272], [5.096, 1.919, 20.992], [3.633, 7.199, 22.786], [2.532, 10.738, 19.183], [8.848, 8.952, 24.746], [4.971, 5.495, 21.0], [10.161, 5.721, 20.726], [3.589, 5.454, 24.747], [6.031, 5.45, 24.796], [3.627, 3.707, 22.786], [3.908, 3.616, 20.686], [4.886, 7.2, 24.372], [3.802, 7.16, 20.615], [2.22, 5.452, 23.27], [9.245, 3.776, 20.638], [6.401, 5.487, 19.508], [8.887, 7.268, 20.748], [6.352, 3.701, 22.983], [10.139, 7.201, 24.368], [7.653, 7.233, 19.202], [5.098, 0.562, 18.859], [3.076, 2.859, 18.829], [7.785, 1.948, 21.125], [8.878, 3.699, 22.789], [6.584, 2.04, 19.497], [5.904, 2.054, 12.845], [7.469, 5.451, 23.272], [3.895, 10.766, 20.674], [8.881, 10.699, 22.788], [0.782, 5.451, 24.793], [-0.101, 4.629, 15.843], [9.094, 10.678, 20.591], [0.782, 1.95, 24.799], [6.038, 8.952, 24.798], [6.355, 10.7, 22.98], [4.881, 3.701, 24.37], [0.509, 3.882, 19.335], [3.861, 4.342, 15.921], [6.357, 7.202, 22.985], [4.889, 10.699, 24.37], [1.105, 10.701, 22.984], [3.632, 10.697, 22.789], [10.213, 8.734, 20.533], [8.882, 7.202, 22.786], [10.216, 1.968, 20.769], [2.224, 8.952, 23.272], [2.218, 1.951, 23.273], [2.459, 1.986, 21.141], [2.507, 5.273, 21.077], [1.108, 7.202, 22.978], [5.98, 2.534, 17.318], [10.132, 3.699, 24.372], [4.606, 0.655, 13.267], [7.473, 8.951, 23.273], [0.788, 8.949, 24.795], [2.474, 8.986, 21.082], [10.178, 6.445, 15.805], [1.567, 2.856, 14.756], [0.036, 10.68, 19.108], [0.423, 8.513, 11.794], [10.428, 2.645, 15.71], [8.4, 3.036, 16.136], [6.241, 7.181, 14.937], [7.236, 4.842, 14.474], [5.71, 2.798, 14.678], [9.775, 1.081, 14.735], [3.594, 1.514, 16.114], [3.445, 9.371, 14.854], [0.76, 6.63, 11.711], [0.56, 2.07, 17.255], [4.226, 1.84, 17.771], [1.365, 7.147, 15.212], [3.479, 2.969, 14.945], [5.116, 7.073, 19.1], [2.768, 8.091, 16.008], [2.113, 6.287, 12.696], [1.207, 5.519, 19.779], [6.745, 3.737, 16.058], [7.647, 10.692, 19.17], [7.92, 3.72, 19.162], [1.949, 8.933, 17.344], [4.195, 7.041, 16.527]]}, "run_times": ["melt and quench of 2 cells with the learned potential PET-MAD, 64 runs (170 atoms): 2,083 to 6,668 s each on 4 vCPUs (AMD EPYC, Intel Xeon).", "r²SCAN relaxation, 128 runs (170 atoms): 102 to 1,479 s each on 16 vCPUs (AMD EPYC, Intel Xeon).", "HSE06 single point, 4 runs (170 atoms): 487 to 857 s each on 16 vCPUs (AMD EPYC, Intel Xeon)."]}